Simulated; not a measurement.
{"formula": "RbLiMoO4", "space_group": "Cc", "property": "infrared spectrum", "method": {"name": "r²SCAN, from the harmonic vibrations at Γ and the Born charges", "program": "dft", "known_error": "In our tests of r²SCAN on 200 measured infrared and Raman lines of 41 crystals, half of the frequencies were within 1.6% and nine in ten within 7%, soft ones worst, but no intensity was compared with a measurement."}, "notes": ["By symmetry, the optical modes are 19A′ + 20A″, seen in both Raman and infrared spectra.", "Only a few kinds of bond are examined in naming a mode's motion, so it may also stretch others.", "The lines are at their harmonic, transverse frequencies. Stability away from Γ wasn't calculated. Intensities are areas, averaged over directions and for a mole of the formula as it's written. A relative one has the largest as 100. Brackets give the direction of the field that is absorbed. Only the main shares of the kinetic energy are given.", "The remaining notes are on the crystal's structure and ground state.", "In a wide-gap oxide of Ti, V, Nb, Ta, Mo or W, the gap in r²SCAN is typically 0 to 15% below the measured edge of absorption, by our tests."], "caution": "Some of these results are doubtful; see the notes after them.", "structure": {"cell": {"a": 9.717, "b": 5.668, "c": 10.034, "beta": 111.07}, "sites": [["Rb", "4a", 0, 0.2187, 0], ["Li", "4a", 0.1194, 0.2407, 0.3708], ["Mo", "4a", 0.2444, 0.2499, 0.7468], ["O", "4a", 0.1152, 0.0594, 0.7783], ["O", "4a", 0.2022, 0.4546, 0.2739], ["O", "4a", 0.236, 0.2118, 0.5693], ["O", "4a", 0.4243, 0.1851, 0.8661]], "relaxed_in": "r²SCAN", "starting_structure": "a calculated one from the Materials Project"}, "values": {"infrared_active_lines": 39, "strongest_line_cm-1": 840, "its_intensity_km_per_mol": 700, "total_intensity_km_per_mol": 3489, "highest_polar_longitudinal_frequency_cm-1": 934, "lines": [{"frequency_cm-1": 48, "symmetry": "A″ (∥ b)", "relative_intensity": 0, "raman_active": true, "kinetic_energy": "O 45%, Mo 32%, Rb 19%"}, {"frequency_cm-1": 52, "symmetry": "A′ (⊥ b)", "relative_intensity": 0, "raman_active": true, "kinetic_energy": "Mo 37%, Rb 32%, O 29%", "motion": "shifts MoO₄ groups"}, {"frequency_cm-1": 65, "symmetry": "A″ (∥ b)", "relative_intensity": 1, "raman_active": true, "kinetic_energy": "Rb 62%, O 31%"}, {"frequency_cm-1": 70, "symmetry": "A′ (⊥ b)", "relative_intensity": 0, "raman_active": true, "kinetic_energy": "Rb 63%, Mo 19%, O 17%"}, {"frequency_cm-1": 79, "symmetry": "A″ (∥ b)", "relative_intensity": 0, "raman_active": true, "kinetic_energy": "O 48%, Rb 40%"}, {"frequency_cm-1": 83, "symmetry": "A′ (⊥ b)", "relative_intensity": 2, "raman_active": true, "kinetic_energy": "O 44%, Rb 43%"}, {"frequency_cm-1": 84, "symmetry": "A″ (∥ b)", "relative_intensity": 0, "raman_active": true, "kinetic_energy": "Rb 88%"}, {"frequency_cm-1": 89, "symmetry": "A′ (⊥ b)", "relative_intensity": 4, "raman_active": true, "kinetic_energy": "Rb 67%, Mo 17%, O 15%"}, {"frequency_cm-1": 93, "symmetry": "A″ (∥ b)", "relative_intensity": 4, "raman_active": true, "kinetic_energy": "Rb 47%, O 39%"}, {"frequency_cm-1": 111, "symmetry": "A′ (⊥ b)", "relative_intensity": 3, "raman_active": true, "kinetic_energy": "O 65%, Rb 24%", "motion": "turns MoO₄ groups"}, {"frequency_cm-1": 123, "symmetry": "A″ (∥ b)", "relative_intensity": 0, "raman_active": true, "kinetic_energy": "Mo 57%, O 42%", "motion": "shifts MoO₄ groups"}, {"frequency_cm-1": 140, "symmetry": "A″ (∥ b)", "relative_intensity": 0, "raman_active": true, "kinetic_energy": "O 76%, Mo 21%", "motion": "turns MoO₄ groups"}, {"frequency_cm-1": 143, "symmetry": "A′ (⊥ b)", "relative_intensity": 0, "raman_active": true, "kinetic_energy": "O 95%", "motion": "turns MoO₄ groups"}, {"frequency_cm-1": 159, "symmetry": "A″ (∥ b)", "relative_intensity": 0, "raman_active": true, "kinetic_energy": "O 92%", "motion": "turns MoO₄ groups"}, {"frequency_cm-1": 188, "symmetry": "A′ (⊥ b)", "relative_intensity": 0, "raman_active": true, "kinetic_energy": "O 99%", "motion": "turns MoO₄ groups"}, {"frequency_cm-1": 295, "symmetry": "A′ (⊥ b)", "relative_intensity": 0, "raman_active": true, "kinetic_energy": "O 88%", "motion": "bends MoO₄ groups"}, {"frequency_cm-1": 312, "symmetry": "A″ (∥ b)", "relative_intensity": 0, "raman_active": true, "kinetic_energy": "O 92%", "motion": "bends MoO₄ groups"}, {"frequency_cm-1": 319, "symmetry": "A″ (∥ b)", "relative_intensity": 0, "raman_active": true, "kinetic_energy": "O 76%", "motion": "bends MoO₄ groups"}, {"frequency_cm-1": 322, "symmetry": "A′ (⊥ b)", "relative_intensity": 0, "raman_active": true, "kinetic_energy": "O 95%", "motion": "bends MoO₄ groups"}, {"frequency_cm-1": 325, "symmetry": "A″ (∥ b)", "relative_intensity": 3, "raman_active": true, "kinetic_energy": "O 89%", "motion": "bends MoO₄ groups"}, {"frequency_cm-1": 333, "symmetry": "A′ (⊥ b)", "relative_intensity": 3, "raman_active": true, "kinetic_energy": "O 68%, Mo 19%", "motion": "bends MoO₄ groups"}, {"frequency_cm-1": 335, "symmetry": "A′ (⊥ b)", "relative_intensity": 3, "raman_active": true, "kinetic_energy": "O 72%, Mo 21%", "motion": "bends MoO₄ groups"}, {"frequency_cm-1": 335, "symmetry": "A″ (∥ b)", "relative_intensity": 0, "raman_active": true, "kinetic_energy": "O 73%, Mo 18%", "motion": "bends MoO₄ groups"}, {"frequency_cm-1": 341, "symmetry": "A′ (⊥ b)", "relative_intensity": 6, "raman_active": true, "kinetic_energy": "O 76%, Mo 19%", "motion": "bends MoO₄ groups"}, {"frequency_cm-1": 343, "symmetry": "A″ (∥ b)", "relative_intensity": 5, "raman_active": true, "kinetic_energy": "O 80%, Mo 19%", "motion": "bends MoO₄ groups"}, {"frequency_cm-1": 441, "symmetry": "A″ (∥ b)", "relative_intensity": 25, "raman_active": true, "kinetic_energy": "Li 78%, O 20%"}, {"frequency_cm-1": 442, "symmetry": "A′ (⊥ b)", "relative_intensity": 11, "raman_active": true, "kinetic_energy": "Li 77%, O 21%"}, {"frequency_cm-1": 452, "symmetry": "A′ (⊥ b)", "relative_intensity": 31, "raman_active": true, "kinetic_energy": "Li 84%"}, {"frequency_cm-1": 463, "symmetry": "A″ (∥ b)", "relative_intensity": 7, "raman_active": true, "kinetic_energy": "Li 88%"}, {"frequency_cm-1": 480, "symmetry": "A′ (⊥ b)", "relative_intensity": 30, "raman_active": true, "kinetic_energy": "Li 88%"}, {"frequency_cm-1": 498, "symmetry": "A″ (∥ b)", "relative_intensity": 2, "raman_active": true, "kinetic_energy": "Li 81%, O 17%"}, {"frequency_cm-1": 834, "symmetry": "A′ (⊥ b)", "relative_intensity": 52, "raman_active": true, "kinetic_energy": "O 80%, Mo 20%", "motion": "stretches Mo–O antisymmetrically"}, {"frequency_cm-1": 836, "symmetry": "A″ (∥ b)", "relative_intensity": 96, "raman_active": true, "kinetic_energy": "O 80%, Mo 20%", "motion": "stretches Mo–O antisymmetrically"}, {"frequency_cm-1": 840, "symmetry": "A′ (⊥ b)", "relative_intensity": 100, "raman_active": true, "kinetic_energy": "O 80%, Mo 20%", "motion": "stretches Mo–O antisymmetrically"}, {"frequency_cm-1": 846, "symmetry": "A′ (⊥ b)", "relative_intensity": 85, "raman_active": true, "kinetic_energy": "O 80%, Mo 20%", "motion": "stretches Mo–O antisymmetrically"}, {"frequency_cm-1": 852, "symmetry": "A″ (∥ b)", "relative_intensity": 23, "raman_active": true, "kinetic_energy": "O 80%, Mo 20%", "motion": "stretches Mo–O antisymmetrically"}, {"frequency_cm-1": 917, "symmetry": "A″ (∥ b)", "relative_intensity": 0, "raman_active": true, "kinetic_energy": "O 81%, Mo 19%", "motion": "stretches Mo–O antisymmetrically"}, {"frequency_cm-1": 931, "symmetry": "A′ (⊥ b)", "relative_intensity": 0, "raman_active": true, "kinetic_energy": "O 100%", "motion": "stretches Mo–O symmetrically"}, {"frequency_cm-1": 934, "symmetry": "A″ (∥ b)", "relative_intensity": 0, "raman_active": true, "kinetic_energy": "O 99%", "motion": "stretches Mo–O symmetrically"}]}, "ground_state": {"method": "r²SCAN", "program": "dft", "energy_above_hull_meV_per_atom": 0, "magnetic_order": "none"}, "notes_on_the_results": {"notes": ["The second strongest line, at 836 cm⁻¹, is 96% as strong as the strongest, so a small error could make them change places.", "The Born charges, as means over directions and each element's atoms, are 1.25 for Rb, 1.25 for Li, 3.48 for Mo and −1.50 for O. A line's dipole needn't follow from the mean Born charges, since their principal values run from −2.94 to −0.70 for O."]}, "run_times": {"this_property": ["r²SCAN DFPT Γ-point phonons, permittivity and Born charges with their ground state (14 atoms, 32 k-points, further k-points of its own for the field's response): 32 s on 16 vCPUs (AMD EPYC)."]}}